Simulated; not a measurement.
{"formula": "ZnAl2S4", "space_group": "Fd-3m", "property": "self-trapping of a carrier as a small polaron", "of": {"carrier": "hole"}, "method": {"name": "r²SCAN supercell at one k-point, searched from several distortions in PBEsol, with the carrier's self-interaction avoided by taking its energy from an orbital of the distorted, neutral cell and its forces from a run with a twentieth of it, and corrected for the cell's size", "program": "VASP 6.6.1, with our DFT code for the permittivities, and pydefect 0.10.1 for the correction", "known_error": "In 34 cases in oxides and halides, of which only three were free holes, it agreed with measurement on whether a carrier traps itself."}, "notes": ["A starting distortion around a single atom was calculated for S, and for no other element.", "The remaining notes are on the crystal's structure and ground state.", "The gap in r²SCAN is typically 20 to 30% too narrow, by our tests."], "structure": {"origin_choice": 2, "cell": {"a": 10.017}, "sites": [["Zn", "8a", 0.125, 0.125, 0.125], ["Al", "16d", 0.5, 0.5, 0.5], ["S", "32e", 0.2593, 0.2593, 0.2593]], "relaxed_in": "r²SCAN", "starting_structure": "a measured one from the Crystallography Open Database"}, "values": {"trapping_energy_eV": 0.0}, "ground_state": {"method": "r²SCAN", "program": "our DFT code", "energy_above_hull_meV_per_atom": 0, "magnetic_order": "none"}, "notes_on_the_results": {"notes": ["The supercell has 56 atoms, and its images lie 10.0 Å apart. In that cell, at one mean-value k-point, away from Γ, VASP relaxed three starting distortions with PBEsol, in which none bound the hole, and then the likeliest that hadn't stayed localised with r²SCAN. In r²SCAN, at that k-point, the undistorted cell's highest filled orbital is 87% on S and 9% on Zn, counting only what lies within spheres about the atoms.", "No self-trapped hole was found. Held on a pair of S that were 3.54 Å apart, it costs 0.3 eV more than a free one in PBEsol. From the likeliest other starting structure it spread too far to count as localised in both functionals, even when the forces that it exerts on the atoms were artificially increased. So the trapping energy is given as 0. A large polaron, wider than the cell, isn't ruled out."]}, "run_times": {"this_property": ["Our DFT code, r²SCAN single point (14 atoms, 4×4×4 k-mesh): 5 s on 4 vCPUs (Intel Xeon).", "Our DFT code, r²SCAN DFPT Γ-point phonons, permittivity and Born charges with their ground state (14 atoms, 4×4×4 k-mesh, further k-points of its own for the field's response): 23 s on 16 vCPUs (Intel Xeon).", "pydefect, finite-size charge corrections, 2 runs: 3 to 4 s each on 4 vCPUs (AMD EPYC)."]}}